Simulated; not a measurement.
{"property": "binding of a point defect to a dislocation", "host": "AlN", "host_structure": "wurtzite", "dislocation": "perfect basal screw dislocation", "burgers_vector": "1/3⟨11-20⟩, 3.11 Å long", "line": "⟨11-20⟩", "form": "shuffle set, in the middle of a six-membered ring (rings as seen along the line)", "defect": "Al vacancy", "series": ["Substitutes for Al, and its vacancy, at the perfect basal screw dislocation (shuffle set) in AlN, by defect", "Al vacancy at the dislocations of AlN, by dislocation"], "definition": "The defect's energy in the perfect crystal less that at its best place found at the core, each over the same cell without it, so that a positive value means attraction. The defect is defined by the atoms added and removed, and may take any shape. The main value has the Fermi level at the middle of each method's own gap, and on each side the charge that HSE06 makes stable there, among those found. The cores' own bands keep their filling.", "cell": "A periodic cell of 576 atoms, 12.4 Å long along the line, has two straight dislocations of opposite sign. Each lies 15 Å from the nearest other, and the cell was strained to cancel its mean stress, except along the line. They were begun undissociated, and the cell is too small for widely split partials. One dislocation takes the defect.", "method": "Plane-wave PAW DFT in our DFT code, at 0 K, with no vibrations or spin–orbit coupling. Every run has a cutoff of 330 eV (the middle of its fade, and below the program's default for many elements) and Gaussian smearing of 0.01 eV. r²SCAN relaxed the structures, at its own lattice. The values in HSE06 and a dielectric-dependent r²SCAN hybrid (23.6% exact exchange, which is 1/ε∞ in r²SCAN) are single points on those. Each supercell's energy follows our DFT code's search for lower electronic states, magnetic ones included. The reference is a perfect supercell of 576 atoms with the same length along the line. Forces are under 0.02 eV/Å, at the k-point (¼, ¼, ¼). Charged cells have Kumagai and Oba's correction, with r²SCAN's static permittivity (a mean of 8.2), and the two cells are aligned by the potential at the atoms farthest from the cores. A charge counts only where our own test finds its carriers bound to the defect, and not spread through the cell or along a core. A carrier that only a hybrid's own relaxation would trap is missed.", "search": "At the core the learned potential PET-MAD made 57 relaxations, from unlike sites and from random leaps. At each charge of the main search another learned potential relaxed 36 starts. In 224 more in all, a neighbour had filled the vacancy. DFT relaxed 56 structures: the lowest of those and some sites picked for their strain or bonding, and at other charges its own lowest and some with a bond opened. The perfect crystal was searched likewise, with 12 in DFT.", "known_errors": "This kind of calculation missed its small check against measurements. In Si, r²SCAN binds neutral O 44% and neutral B 90% more strongly than measured, and neutral Au 53% more weakly, though measurements average over sites. A weaker check of sites, mostly against images of nitride alloys, passed with 9 of 10: in eight cases in GaN, AlN and diamond (four from one experiment) r²SCAN puts the solute on the observed side of the core, as its size alone would, and in GaN it picks the dislocation that gathers more Al, but not the one that gathers more Mg. Binding energies in other hosts, and the charge levels, are unchecked. In 15 repeats, a cell with 1.8 times the atoms changed r²SCAN's binding by 0.025 eV (3%) on average, and by up to 0.08 eV (20%) for a charged dopant in GaAs. In 5, a longer line changed it by 0.016 eV (1%) on average. In 29 random cases, two searches from different seeds, one twice as wide and neither with exchanges of atoms, gave main values within 0.05 eV in 25. For a vacancy and an interstitial in SiC they differed by 0.6 and 0.7 eV (19 and 66%). In 6 cases the energy at some charge differed by over 0.1 eV, so the other charges and the levels are less sure. On 67 bindings in 14 semiconductors, r²SCAN in VASP differed by 0.024 eV (2%) on average, and at most by 0.18 eV (43%), for Cu in InP. That leaves out five in which VASP ended in another spin state, and those in which it gave no value. In 58 tests of r²SCAN, PBEsol and RPBE on small cells, these settings gave forces within 0.5% of those at 600 eV with the default cores.", "doubts": ["Some of these results are doubtful; see the notes after them."], "charge": {"at_the_core": -1, "in_the_perfect_crystal": -3}, "binding_energy_eV": {"r²SCAN": 2.48, "HSE06": 3.0, "dielectric-dependent r²SCAN hybrid": 3.08}, "agreement": "All find attraction. They span 0.60 eV, or 21% of their mean size.", "by_charge": {"+3": {"r²SCAN at the core": "3 Al + 1 N at 2.18–2.68 Å from the defect's middle, 0.0 μB", "r²SCAN in the perfect crystal": "1 N + 2 Al at 2.02–2.25 Å from the defect's middle, 0.0 μB", "binding_eV": {"r²SCAN": 3.73, "HSE06": 3.64}}, "+2": {"r²SCAN at the core": "1 Al + 3 N at 2.17–2.65 Å from the defect's middle, 1.0 μB", "r²SCAN in the perfect crystal": "3 Al + 1 N at 1.99–2.15 Å from the defect's middle, 1.0 μB, and metastable, as freeing carriers to a band gains 0.55 eV"}, "+1": {"r²SCAN at the core": "4 N + 2 Al at 2.14–2.48 Å from the defect's middle, 2.0 μB", "r²SCAN in the perfect crystal": "4 N at 2.13–2.14 Å from the defect's middle, 2.0 μB", "binding_eV": {"r²SCAN": 3.4, "HSE06": 3.7}}, "0": {"r²SCAN at the core": "1 Al + 3 N at 1.10–2.01 Å from the defect's middle, 1.0 μB", "r²SCAN in the perfect crystal": "4 N at 2.08–2.09 Å from the defect's middle, 3.0 μB", "binding_eV": {"r²SCAN": 3.09, "HSE06": 3.47}}, "−1": {"r²SCAN at the core": "1 Al + 3 N at 1.30–2.05 Å from the defect's middle, 0.0 μB", "r²SCAN in the perfect crystal": "4 N at 2.06–2.12 Å from the defect's middle, 2.0 μB", "binding_eV": {"r²SCAN": 3.16, "HSE06": 3.47}}, "−2": {"r²SCAN at the core": "3 N + 1 Al at 1.89–2.27 Å from the defect's middle, 1.0 μB", "r²SCAN in the perfect crystal": "4 N at 2.08–2.25 Å from the defect's middle, 1.0 μB", "binding_eV": {"r²SCAN": 2.42, "HSE06": 2.39}}, "−3": {"r²SCAN at the core": "4 N at 2.03–2.53 Å from the defect's middle, 0.0 μB", "r²SCAN in the perfect crystal": "4 N at 2.09–2.40 Å from the defect's middle, 0.0 μB", "binding_eV": {"r²SCAN": 2.23, "HSE06": 2.22}}}, "charge_levels": {"about": "Transitions between the charges that count, in eV above the perfect crystal's valence edge, so with no shallow, hydrogen-like ones. HSE06 has only the charges that r²SCAN makes stable, or nearly so, in or near its gap, at the core or in the crystal. The core's are given only within the window in which the clean core stays neutral, as judged by the clean array's bands and by opening a bond to trap two carriers, with like trials of one. Here it's narrowed by a deeper trap, which separate runs found by relaxing a guest's charged form without the guest.", "r²SCAN": {"crystal's_gap": 4.91, "in_the_perfect_crystal": {"+3/+1": 0.2, "+1/0": 0.35, "0/−1": 1.5, "−1/−2": 1.91, "−2/−3": 2.32}, "window": [0.28, 4.6], "at_the_core": {"+2/+1": 0.52, "+1/0": 0.66, "0/−1": 1.43, "−1/−3": 2.58}, "binding_eV_with_the_Fermi_level_at_the_window's_ends": [3.63, 2.23]}, "HSE06": {"crystal's_gap": 5.59, "in_the_perfect_crystal": {"+3/0": 1.04, "0/−1": 2.04, "−1/−2": 2.34, "−2/−3": 2.79}, "window": [0.27, 5.17], "at_the_core": {"+3/+2": 0.77, "+2/0": 1.26, "0/−1": 2.05, "−1/−3": 3.19}, "binding_eV_with_the_Fermi_level_at_the_window's_ends": [3.64, 2.22]}}, "by_place": {"about": "r²SCAN's binding at each unlike place that it relaxed, with the charge −3 there and in the perfect crystal.", "columns": ["x from the core's middle (Å)", "y", "the clean site's volume (% over the crystal's)", "nearest atoms", "binding (eV)"], "rows": [[-1.8, -0.8, 0.8, "4 N at 2.03–2.53 Å from the defect's middle", 2.23], [1.9, 1.7, -0.3, "4 N at 2.04–2.51 Å from the defect's middle", 2.23], [-0.8, 1.7, 2.7, "4 N + 1 Al at 2.11–2.50 Å from the defect's middle", 2.16], [7.3, 6.6, 0.0, "4 N at 2.10–2.38 Å from the defect's middle", 0.05, "between the dislocations"]]}, "structures_in_r²SCAN": {"about": "Of the main states. Atoms are given in Å from the middle of the defect, with z along the line, and at the core y normal to (0001). The crystal's nearest neighbours are 1.89 Å apart.", "clean_core": {"period_ang": 3.11, "in_6.21_ang_of_line": {"rings_of_3_4_5_or_7_atoms": {}, "atoms_without_their_four_usual_neighbours": {}}, "shortest_and_longest_bonds_ang": {"Al–N": [1.84, 2.08]}, "least_and_greatest_bond_angle_deg": [91, 133]}, "at_the_core": {"ang_from_the_core's_middle": 1.4, "nearest_atoms": "1 Al + 3 N at 1.30–2.05 Å from the defect's middle", "moment_added_to_the_cell_muB": 0.0, "charge_correction_eV": 0.11, "atoms": ["Al -0.41 0.05 -1.24", "N 1.13 -0.77 -0.68", "N -1.85 -0.52 0.22", "N -0.14 1.92 -0.71", "N 1.09 -0.59 -2.33", "Al 2.70 -0.02 0.18", "Al 0.81 2.45 0.86", "Al 0.92 -2.59 -0.36", "Al -0.31 0.21 2.85", "N 1.16 -0.68 2.75", "Al -1.80 -2.40 0.69", "Al -1.89 2.54 -0.23", "Al -2.94 0.07 -1.28", "N -0.04 -3.03 1.17", "N -1.85 -0.54 -2.62", "N -0.16 2.01 2.56", "N 2.61 1.89 0.56", "Al -2.81 0.08 1.71"]}, "in_the_perfect_crystal": {"nearest_atoms": "4 N at 2.09–2.40 Å from the defect's middle", "ang_off_its_site": 0.0, "host_atoms_that_moved_over_0.3_bonds": 0, "moment_added_to_the_cell_muB": 0.0, "charge_correction_eV": 1.05, "atoms": ["N -1.00 -0.62 1.73", "N -1.00 -0.62 -1.73", "N 2.01 -0.62 0.00", "N 0.00 2.40 0.00", "Al -0.89 -2.40 1.54", "Al -0.89 -2.40 -1.54", "Al 1.78 -2.40 0.00", "Al -0.90 2.48 -1.56", "Al -0.90 2.48 1.56", "Al 1.80 2.48 0.00", "Al -0.01 0.01 3.07", "Al -0.01 0.01 -3.07", "N 0.00 -3.08 0.00", "Al -2.66 0.00 -1.55", "Al -2.66 0.00 1.55", "Al 2.68 0.01 1.53", "Al 2.68 0.01 -1.53"]}}, "notes_on_the_results": {"doubts": ["Atoms over two bonds from the defect moved by up to 2.1 Å, so the core has shifted or been rebuilt, and the value holds for one defect in each 12 Å of line."]}, "run_times": ["r²SCAN relaxation of the host alone in the dipole's cell, with a search for lower electronic states, in our DFT code (576 atoms): 324 s on 16 vCPUs (AMD EPYC).", "a search of a defect's sites and shapes, with the learned potential PET-MAD, 2 runs (576 atoms): 290 to 370 s each on 16 vCPUs (AMD EPYC).", "r²SCAN relaxation of the defect in the dipole's cell, with a search for lower electronic states, in our DFT code, 56 runs (575 atoms): 18 to 175 s each on one H100.", "relaxations with a learned potential, and not DFT, 27 runs (575 atoms): 4 to 24 s each on one shared H100.", "HSE06 single point of the defect in the dipole's cell, with a search for lower electronic states, in our DFT code, 7 runs (575 atoms): 30 to 47 s each on one H100.", "HSE06 single point of the host alone in the dipole's cell, with a search for lower electronic states, in our DFT code (576 atoms): 27 s on one H200.", "r²SCAN relaxation of carriers that the clean core traps, in the dipole's cell, with a search for lower electronic states, in our DFT code, 4 runs (576 atoms): 396 to 1,771 s each on 16 vCPUs (AMD EPYC, Intel Xeon).", "HSE06 single point of carriers that the clean core traps, in the dipole's cell, with a search for lower electronic states, in our DFT code (576 atoms): 1,418 s on 32 vCPUs (AMD EPYC).", "dielectric-dependent r²SCAN hybrid single point of the defect in the dipole's cell, with a search for lower electronic states, in our DFT code (575 atoms): 45 s on one H100.", "dielectric-dependent r²SCAN hybrid single point of the host alone in the dipole's cell, with a search for lower electronic states, in our DFT code (576 atoms): 50 s on one H200.", "r²SCAN relaxation of the host alone in the perfect supercell, with a search for lower electronic states, in our DFT code (576 atoms): 280 s on 16 vCPUs (AMD EPYC).", "r²SCAN relaxation of the defect in the perfect supercell, with a search for lower electronic states, in our DFT code, 12 runs (575 atoms): 19 to 133 s each on one H100.", "HSE06 single point of the defect in the perfect supercell, with a search for lower electronic states, in our DFT code, 6 runs (575 atoms): 31 to 49 s each on one H100.", "HSE06 single point of the host alone in the perfect supercell, with a search for lower electronic states, in our DFT code (576 atoms): 33 s on one H100.", "dielectric-dependent r²SCAN hybrid single point of the defect in the perfect supercell, with a search for lower electronic states, in our DFT code (575 atoms): 41 s on one H100.", "dielectric-dependent r²SCAN hybrid single point of the host alone in the perfect supercell, with a search for lower electronic states, in our DFT code (576 atoms): 37 s on one H200."]}